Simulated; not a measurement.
{"defect": "interstitial O", "place": "3.5 Å into the Si from interface 1, the upper (001) face of Si under HfO₂", "stack": "HfO₂ on Si(001)", "series": ["interstitial O in a stack of HfO₂ on Si(001), by its depth at interface 1, the upper (001) face of Si under HfO₂"], "model": "The clean cell has 237 atoms and is 10.9 × 10.9 Å in the plane. It repeats 17 Å of Si and 14 Å of amorphous HfO₂, with no vacuum. The cell is a periodic stack of 17 Å of Si(001), at its own r²SCAN lattice in the plane, and 14 Å of amorphous HfO₂, of about 10.0 g/cm³. The channel's two faces have 24 Si–O and 4 Si–H bonds, and 2 Si–Si between their own atoms. The film has just enough oxygen to close every shell. The learned potentials NEP89 and PET-MAD melted the film and cooled it over about 160 ps, with restraints that kept the faces' chosen bonds, the layers and a small dipole, and kept it from crystallising. It was chosen from several such quenches for a clean gap and a weak field in the channel, in r²SCAN. r²SCAN made and undid 24 defects in it, to let it settle, and relaxed its atoms and its period. A real interface has many local structures, and this is only one model.", "method": "Plane-wave PAW DFT in our DFT code, with waves that fade out about a cutoff of 510 eV and end at 561, the one k-point (¼, ¼, ¼) and 0.01 eV of Gaussian smearing. The meta-GGA r²SCAN and the screened hybrid HSE06 each relaxed all the atoms, at a fixed lattice. The learned potential PET-MAD, which knows no charge, relaxed 68 starts near this site and proposed 22 forms. Rough neutral single points, and then the relaxed states' orbitals, suggested which charges could be stable with the Fermi level between about -0.2 and 1.4 eV on HSE06's scale below. No charge past ±4 was tried, nor past ±2 in a cell that differs from the clean one only by an O atom or an added H. r²SCAN relaxed the likeliest forms, and some that were built by rule, with the charge +1, 0 or −2. In each charge that it held, it also relaxed any new form among the lowest two that another learned potential found from those forms and 32 or more distortions. That search had two rounds, whose starts and forms are counted together, repeats included. The second had more and other distortions, and handed up to twice as many forms to r²SCAN. HSE06 relaxed the lowest of them and further starts, with the charge +1 or 0. Each charge's lowest state was then solved again, in every functional, with a free spin and a search for lower electronic states. A charge counts only if it stays at the defect. Its periodic images are removed by this study's own solution of Komsa and Pasquarello's model, with a Gaussian charge and a fitted dipole between layers of calculated permittivity, lined up at the far atoms. As a check, HSE06 relaxed each state again in a cell of twice the area, without that search. A layer's band edges are calculated apart, in the same functional on a k-mesh, and lined up by the potential at its inner atoms. They are the bulk material's, and lack a thin layer's confinement, though a monolayer's are those of the lone sheet. A crystal's have r²SCAN's shift from spin–orbit coupling, which nothing else has, and a glass's lie in the tails of its bands. No energy has vibrations or temperature.", "known_errors": "Against 10 measured levels of dangling bonds at Si and SiC under SiO₂, HSE06 was 0.58 eV off on average (28% of the gap). That failed our check, as it did no better between like cases than predicting no change. On Si its +1/0 levels were on average 0.31 eV too low (28%), and its 0/−1 levels 0.13 eV too high (12%). On SiC those of a C adatom over a second-layer C, which may not be the measured centre, were 2.01 eV too high (62%). Against 46 measured levels of main-group defects in bulk crystals, placed in the middle of such stacks' channels, HSE06 gave a value for 43, and was 0.13 eV off on average (7% of the gap). That missed our marks, but beat predicting no change between like cases. Against 24 measured levels of transition metals placed likewise, HSE06 was 0.18 eV off on average (13% of the gap). That passed our check. Against 9 measured levels in insulators, which are less surely assigned, HSE06 gave a value for 7, and was 0.54 eV off on average (8% of the insulator's calculated gap), mostly too low. That missed our marks, but beat predicting no change between like cases. Against 36 measured valence offsets at insulators, HSE06 was 0.73 eV off on average (36% of their size), mostly too low. That missed our marks, but beat predicting no change between like cases. HSE06's isotropic hyperfine couplings were a median of 22% from 9 measured ones. That missed our marks, but beat predicting no change between like cases. This stack's HSE06 barrier for holes from Si into amorphous HfO₂, as a mean over its interfaces, is 0.20 eV (8%) under the median of 6 laboratories' measurements, which span 0.6 eV. This stack's HSE06 barrier for electrons from the valence edge of Si into amorphous HfO₂, as a mean over its interfaces, is 0.07 eV (2%) under one laboratory's measurement. A 4×4 k-mesh moved r²SCAN's formation energies of seven defects by up to 0.03 eV (about 1%) in a stack on Si that is 12 Å wide, and a Si vacancy's by 0.18 eV (about 5%) in one of 11 Å. The search for forms had one round unless the method says two, and it can miss a lower one, above all in a glass. After one round, a harder search put some charge over 0.1 eV lower in r²SCAN in 18 of 70 random defects, by 0.55 eV on average (19% of those formation energies) and up to 1.3. After two, a third round did so in 8 of 50 others, by 0.47 eV on average (23% of those formation energies) and up to 1.0. A state with fewer than two unpaired electrons had our DFT code's light search for lower electronic states, and its standard one lowered none of 180 such states. In 139 defects, VASP's r²SCAN levels on the same structures differed by 0.02 eV on average (0.8% of the first layer's HSE06 gap).", "notes": ["A cell of twice the area moves HSE06's energy of charge 0 by +0.18 eV, so the values aren't converged to better than that.", "None of the other charges that were tried gave HSE06 a deep level in that range. This cell can't show a shallow level."], "conventions": "Edges, levels and orbitals count from each functional's own valence edge of Si, where that layer comes nearest to the defect. A formation energy has the Fermi level there, and exchanges atoms with O₂ molecules. Atoms keep their numbers in the clean stack. The near atoms' places count from the defect's centre, with z across the layers. Each is at its periodic image nearest that, so a bond may cross the cell's edge. An IAO charge is an atom's charge in our DFT code's intrinsic atomic orbitals.", "band_edges_eV": {"HSE06": {"Si": {"valence": 0.0, "conduction": 1.13}, "amorphous HfO₂": {"valence": -2.21, "conduction": 3.34}}, "HISS": {"Si": {"valence": 0.0, "conduction": 1.41}, "amorphous HfO₂": {"valence": -2.54, "conduction": 3.82}}, "TASK": {"Si": {"valence": 0.0, "conduction": 1.0}, "amorphous HfO₂": {"valence": -1.94, "conduction": 3.37}}, "r²SCAN": {"Si": {"valence": 0.0, "conduction": 0.76}, "amorphous HfO₂": {"valence": -1.7, "conduction": 2.75}}, "G₀W₀ from HSE06, in the bulk crystal, on HSE06's scale, with no like correction to the defect's levels": {"known_error": "G₀W₀'s edges aren't shown to be better than the hybrids'. It has no vertex terms or vibrations, its gap of Si is 1.41 eV, or 26% over the 1.12 measured at room temperature, and a start from r²SCAN made seven crystals' gaps 6 to 15% narrower.", "Si": {"valence": -0.55, "conduction": 0.86}}}, "lowest held charges as the Fermi level rises through the gap of Si": {"HSE06": ["0"], "HISS": ["0"], "TASK": ["0"], "r²SCAN": ["0"]}, "charge_states": [{"charge": "0", "formation_energy_eV": {"HSE06": -3.02, "HISS": -3.29, "r²SCAN": -3.2}, "in_HSE06": {"net_spin_moment_mu_B": 0, "atoms": [{"atom": "O238", "bonds_angstrom": {"Si79": 1.621, "Si88": 1.623}, "bond_angles_degrees": [159.4], "iao_charge": -0.92}, {"atom": "Si79", "bonds_angstrom": {"O238": 1.621, "Si87": 2.321, "Si71": 2.327, "Si72": 2.356}, "bond_angles_degrees": [93.9, 108.0, 110.7, 110.8, 115.8, 116.1], "iao_charge": 0.57, "iao_charge_in_the_clean_stack": 0.01}, {"atom": "Si88", "bonds_angstrom": {"O238": 1.623, "Si78": 2.336, "Si96": 2.338, "Si93": 2.369}, "bond_angles_degrees": [96.8, 99.9, 108.8, 110.5, 117.1, 120.4], "iao_charge": 0.57, "iao_charge_in_the_clean_stack": 0.01}], "new_bonds_angstrom": {"Si79–O238": 1.62, "Si88–O238": 1.62}, "broken_bonds_angstrom": {"Si79–Si88": 3.19}, "largest_move_of_a_host_atom_angstrom": {"within 5 Å": 0.41, "beyond": 0.18}, "included_correction_for_periodic_images_eV": 0.0, "near_atoms_angstrom": {"O238": [0.0, 0.0, 0.0], "Si79": [-0.77, 0.82, -1.17], "Si88": [1.07, -0.99, 0.71], "Si87": [-2.05, 2.06, 0.31], "Si93": [-0.5, -2.25, 1.96], "Si96": [2.44, 0.58, 1.77], "Si71": [-1.93, -0.72, -2.47], "Si78": [2.26, -2.13, -0.95], "Si72": [0.77, 2.03, -2.49], "Si104": [0.97, 2.16, 2.66], "Si95": [-0.46, 3.41, 1.36], "Si92": [-3.17, 0.57, 1.83], "O115": [-0.18, 1.51, 3.56], "Si85": [-1.85, -3.44, 0.38], "Si74": [-3.2, -2.09, -1.03], "Si103": [-1.97, -0.96, 3.34], "Si83": [3.52, 1.97, 0.21]}}, "change of HSE06's formation energy in a cell of twice the area, eV": 0.18, "higher_forms_without_the_electronic_search": {"r²SCAN": [{"eV_higher": 0.14, "net_spin_moment_mu_B": 0, "new_bonds_angstrom": {"Si77–O238": 1.63, "Si85–O238": 1.62}, "broken_bonds_angstrom": {"Si77–Si85": 3.16}}, {"eV_higher": 0.21, "net_spin_moment_mu_B": 0, "new_bonds_angstrom": {"Si78–O238": 1.62, "Si88–O238": 1.62}, "broken_bonds_angstrom": {"Si78–Si88": 3.17}}, {"eV_higher": 0.29, "net_spin_moment_mu_B": 0, "new_bonds_angstrom": {"Si74–O238": 1.62, "Si85–O238": 1.62}, "broken_bonds_angstrom": {"Si74–Si85": 3.17}}, {"eV_higher": 0.47, "net_spin_moment_mu_B": 0, "new_bonds_angstrom": {"Si85–O238": 1.64, "Si93–O238": 1.65}, "broken_bonds_angstrom": {"Si85–Si93": 3.14}}]}}], "to_add_to_HSE06's_formation_energies_eV": {"with O from amorphous HfO₂ that is in equilibrium with the element Hf": 5.2}, "charges_tried_and_not_held": {"HSE06": {"+1": "a hole lay in the stack's own filled states, wholly or in part"}, "r²SCAN": {"+1": "a hole lay in the stack's own filled states, wholly or in part"}}, "agreement_of_the_functionals": {"formation_energies_of_one_sign": "1 of 1"}, "run_times": ["r²SCAN relaxation in our DFT code, 10 runs (237 to 238 atoms): 120 to 266 s each on 16 vCPUs (AMD EPYC, Intel Xeon).", "search of the defect's forms with the learned potential PET-MAD, 2 runs (238 atoms): 403 to 482 s each on 16 vCPUs (AMD EPYC).", "r²SCAN single point with a search for lower states in our DFT code, 2 runs (237 to 238 atoms): 243 to 378 s each on 16 vCPUs (AMD EPYC).", "r²SCAN rough single points on the proposed forms in our DFT code, 4 runs (238 atoms): 84 to 111 s each on 16 vCPUs (AMD EPYC).", "relaxations with a learned potential, and not DFT, 2 runs (238 atoms): 5 to 12 s each on one shared H100.", "HSE06 relaxation in our DFT code (237 atoms): 712 s on 16 vCPUs (AMD EPYC).", "HSE06 single point with a search for lower states in our DFT code (237 atoms): 1,194 s on 32 vCPUs (AMD EPYC).", "HSE06 relaxation in our DFT code, 4 runs (238 to 475 atoms): 18 to 61 s each on one H200.", "HSE06 single point with a search for lower states in our DFT code (238 atoms): 63 s on one H100.", "HISS single point with a search for lower states in our DFT code (238 atoms): 80 s on one H100.", "HISS single point with a search for lower states in our DFT code (237 atoms): 1,365 s on 32 vCPUs (AMD EPYC).", "TASK single point with a search for lower states in our DFT code, 2 runs (237 to 238 atoms): 240 to 436 s each on 16 vCPUs (AMD EPYC)."]}